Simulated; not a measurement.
{"formula": "Hf2Ni12P7", "space_group": "P-6", "property": "vacancy", "of": {"defect": "P vacancy", "site": ["P", "1e", "2/3", "1/3", 0], "charge": 0}, "method": {"name": "r²SCAN supercell, relaxed in a fixed cell", "program": "dft", "known_error": "In 25 pure metals the vacancy's energy was 0.3 eV from the measured one on average and up to 1.1 eV off; no alloy or metallic compound was checked, and of magnetic compounds only two oxides, whose O vacancies were 0.3 and 0.9 eV too high."}, "notes": ["It is in a supercell of 63 atoms that repeats every 9.6 Å.", "In the compound the chemical potential of P is at most its element's, and wherever it is lower, the vacancy costs less by as much.", "An element's sites are numbered in the order in which the structure lists them.", "The values leave out spin–orbit coupling."], "structure": {"cell": {"a": 8.929, "c": 3.55}, "sites": [["Hf", "1a", 0, 0, 0], ["Hf", "1d", "1/3", "2/3", 0.5], ["Ni", "3j", 0.1018, 0.3966, 0], ["Ni", "3j", 0.3896, 0.2139, 0], ["Ni", "3k", 0.0543, 0.7704, 0.5], ["Ni", "3k", 0.5385, 0.1134, 0.5], ["P", "1e", "2/3", "1/3", 0], ["P", "3j", 0.0798, 0.6272, 0], ["P", "3k", 0.2555, 0.0426, 0.5]], "relaxed_in": "r²SCAN", "starting_structure": "a calculated one from the Materials Cloud three-dimensional crystals database, as copied in the data set Massive Atomic Diversity"}, "values": {"formation_energy_with_its_atom_put_in_its_element_eV": 1.68, "the_same_with_no_atom_moved_eV": 2.15, "element_as": "black P (space group Cmce; measured enthalpies usually start from red P or else from white P, which lies higher)", "change_of_net_moment_muB": 0.0}, "ground_state": {"method": "r²SCAN", "program": "dft", "energy_above_hull_meV_per_atom": 0, "magnetic_order": "none"}, "notes_on_the_results": {"notes": ["Of the sites that DFT relaxed, the cheapest is P1.", "Relaxing moves the nearest atoms: 9 Ni by between 0.08 Å inwards and 0.16 Å outwards.", "A learned potential (PET-OMat) gave DFT its first guess, and found no other low minimum by pushing the atoms around this vacancy. Further sites were relaxed only with that potential, which puts P2 and P3 higher, though it can misrank them."]}, "run_times": {"this_property": ["The learned potential PET-OMat, relaxations of a supercell with a vacancy (62 atoms, 3 defect positions): 26 s on 16 vCPUs (AMD EPYC).", "r²SCAN relaxation in a fixed cell, 2 runs (3×3×3 k-mesh, 5 steps): 49 s (62 atoms) and 98 s (63 atoms) on 16 vCPUs (AMD EPYC).", "r²SCAN single point, 5 runs: from 36 s (62 atoms, 3×3×3 k-mesh) to 2.6 min (62 atoms, 6×6×6 k-mesh) on 16 vCPUs (AMD EPYC), summing to 6.2 min.", "r²SCAN single point (21 atoms, 81 k-points): 23 s on 4 vCPUs (AMD EPYC).", "Together these used 2.5 vCPU-hours.", "Its runs, timed or not, include those on the perfect crystal, but not any shared ones behind its element's energy."]}}